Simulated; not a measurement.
{"formula": "MnAs4", "space_group": "C2/m", "property": "magnetic moments under pressure", "method": {"name": "r²SCAN, from cells of slightly less and more volume with the shape and atoms relaxed, at 0 K", "program": "dft", "known_error": "In our tests of r²SCAN on three strongly magnetic metals, the net moment's fall with pressure was within 12% of the measured one in two of them, but three times too small in YFe₂, and in 29 crystals whose d ln m/d ln V was 1 or more, another meta-GGA found no magnetic order in half, and typically differed by a factor of two in the rest."}, "notes": ["The remaining notes are on the crystal's structure and ground state.", "r²SCAN can give a metal moments that are too large, or that the real one lacks, and can choose the wrong order."], "structure": {"cell": {"a": 10.882, "b": 3.878, "c": 5.25, "beta": 106.35}, "sites": [["Mn", "2a", 0, 0, 0], ["As", "4i", 0.2292, 0, 0.3358], ["As", "4i", 0.4402, 0, 0.257]], "relaxed_in": "r²SCAN", "starting_structure": "a calculated one from the Alexandria database"}, "values": {"log_moment_slope_with_log_volume": 1.12, "hydrostatic_bulk_modulus_GPa": 38.3}, "ground_state": {"method": "r²SCAN", "program": "dft", "energy_above_hull_meV_per_atom": 76, "magnetic_order": "antiferromagnetic"}, "notes_on_the_results": {"notes": ["With 2% less and more volume (steps of 0.02 in ln V), and the shape and atoms relaxed, in the same magnetic order, the pressure changes by +0.83 and −0.70 GPa, which is a bulk modulus of 38.3 GPa. Each 1% of volume changes a by 0.38%, b by 0.27% and c by 0.24%, and the angles too.", "The integral of the spin density's size, which is 0.88 μB per atom, changes by −2.38% when squeezed and by +2.11% when stretched, so d ln m/d ln V is 1.12.", "The remaining notes are on the crystal's structure and ground state.", "The crystal's relaxation began in space group P-1 with 10 atoms in the primitive cell, and ended within 0.03 Å of the higher symmetry of space group C2/m."]}, "run_times": {"this_property": ["r²SCAN relaxation in a fixed cell, 11 runs (20 atoms, 240 k-points, spin-polarised): from 55 s (3 steps) to 3.9 min (4 steps) on 16 vCPUs, summing to 24 min."]}}